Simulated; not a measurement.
{"formula": "Ba2SrWO6", "space_group": "R-3", "property": "band gap under pressure", "method": {"name": "r²SCAN, from cells of slightly less and more volume with the shape and atoms relaxed, at 0 K", "program": "dft", "known_error": "In our tests of r²SCAN on nine mostly stiff crystals without moments, the gap's dE/d ln V was on average 1.0 eV from the measured one and its dE/dP 7 meV per GPa, though a soft crystal's error per GPa can be many times that."}, "notes": ["The slopes leave out spin–orbit coupling, which can change them.", "The remaining notes are on the crystal's structure and ground state.", "In a wide-gap oxide of Ti, V, Nb, Ta, Mo or W, the gap in r²SCAN is typically 0 to 15% below the measured edge of absorption, by our tests."], "caution": "Some of these results are doubtful; see the notes after them.", "structure": {"cell": {"a": 6.124, "c": 14.635}, "sites": [["Ba", "6c", 0, 0, 0.2525], ["Sr", "3a", 0, 0, 0], ["W", "3b", 0, 0, 0.5], ["O", "18f", 0.0443, 0.4613, 0.2426]], "relaxed_in": "r²SCAN", "starting_structure": "a calculated one from the Materials Project"}, "values": {"gap_slope_with_pressure_meV_per_GPa": 16.3, "gap_slope_with_log_volume_eV": -1.83, "least_direct_gap_slope_with_log_volume_eV": -1.89, "hydrostatic_bulk_modulus_GPa": 113}, "ground_state": {"method": "r²SCAN", "program": "dft", "energy_above_hull_meV_per_atom": 0, "band_gap_eV": 3.46, "band_gap_with_spin_orbit_eV": 3.43, "magnetic_order": "none"}, "notes_on_the_results": {"notes": ["With 2% less and more volume (steps of 0.02 in ln V), and the shape and atoms relaxed, the pressure changes by +2.36 and −2.15 GPa, which is a bulk modulus of 113 GPa. Each 1% of volume changes a by 0.30% and c by 0.40%.", "The r²SCAN gap changes by +36 meV when squeezed and by −38 meV when stretched, so dE/d ln V is −1.83 eV and dE/dP is 16.3 meV per GPa.", "The least direct gap changes by +38 meV when squeezed and by −38 meV when stretched, so its dE/d ln V is −1.89 eV and its dE/dP is 16.7 meV per GPa.", "Its elastic constants didn't settle whether the structure is mechanically stable, and these results are for it with its symmetry kept."]}, "run_times": {"this_property": ["r²SCAN relaxation in a fixed cell, 5 runs (10 atoms, 6×6×6 k-mesh): from 8 s (2 steps) to 19 s (5 steps) on 16 vCPUs (AMD EPYC), summing to 67 s.", "r²SCAN single point with band energies, 3 runs (10 atoms, 4×4×4 k-mesh, bands at 43 k-points): 7 to 9 s each on 4 vCPUs (AMD EPYC), summing to 25 s.", "Together these used 20 vCPU-minutes."]}}